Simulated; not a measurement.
{"formula": "SnB2O3F2", "space_group": "P31m", "property": "point defect", "of": {"defect": "In on Sn's site"}, "method": {"name": "r²SCAN+rVV10 supercell at one k-point, searched from several starting structures in PBEsol, corrected for its size, and set against HSE06's band edges", "program": "VASP 6.6.1, with our DFT code for the band edges and the permittivity, and pydefect 0.10.1 for the correction"}, "notes": ["Charges from +1 to −1 were calculated, in a supercell of 96 atoms whose images lie 10.1 Å apart. There, at one mean-value k-point, away from Γ, VASP relaxed nine defect structures with PBEsol, and then, with r²SCAN+rVV10, the best at each charge that the defect held. A relaxation stops, often at its first step in the second functional, once it is predicted to gain under 4 meV more in the first or 8 meV in the second, and that gain is counted. One that runs out of steps may have up to 50 meV left. The size correction (after Kumagai and Oba) uses a static permittivity of 8.9 to 12.7 by axis.", "The remaining notes are on the crystal's structure and ground state.", "The gap in r²SCAN+rVV10 is typically 20 to 30% too narrow, by our tests."], "caution": "Some of these results are doubtful; see the notes after them.", "structure": {"cell": {"a": 4.497, "c": 4.67}, "sites": [["Sn", "1a", 0, 0, 0], ["B", "2b", "1/3", "2/3", 0.4104], ["O", "3c", 0.3924, 0, 0.3059], ["F", "2b", "1/3", "2/3", 0.7148]], "relaxed_in": "r²SCAN+rVV10", "starting_structure": "a calculated one from the Open Quantum Materials Database"}, "values": {"host_band_gap_eV": 5.8, "stable_charges": [1, 0, -1], "transition_levels": [{"charges": "+1/0", "above_valence_band_eV": 1.23, "below_conduction_band_eV": 4.57}, {"charges": "0/-1", "above_valence_band_eV": 2.6, "below_conduction_band_eV": 3.21}], "formation_energy_with_fermi_level_at_valence_band_top_eV": {"+1": -0.55, "0": 0.68, "-1": 3.28}, "formation_energy_with_fermi_level_in_mid_gap_eV": 0.37, "growth_for_these_energies": {"favours_the_defect": "most", "chemical_potentials_from_elements_at_0_K_eV": {"In": 0.0, "Sn": -0.02}, "in_equilibrium_with": ["solid B₂O₃ from the Materials Project", "solid InBF₄ from the Materials Project", "solid InBO₃ from the Materials Project"]}, "unpaired_electrons": {"+1": 0, "0": 1, "-1": 0}, "capture_of_a_carrier": {"charge_before": 0, "captures": "electron", "zero_phonon_line_eV": 3.21, "relaxation_energy_eV": 1.26, "mean_phonon_energy_meV": 71, "huang_rhys_factor": 17.7, "classical_barrier_to_nonradiative_capture_eV": 0.75, "emission_peak_if_radiative_eV": 1.95, "emission_width_at_300_K_eV": 0.75}}, "ground_state": {"method": "r²SCAN+rVV10", "program": "our DFT code", "energy_above_hull_meV_per_atom": 0, "magnetic_order": "none"}, "notes_on_the_results": {"notes": ["Aligned by the mean electrostatic potential, HSE06's valence-band top lies 0.50 eV below r²SCAN+rVV10's, and its conduction-band bottom 0.32 eV above r²SCAN+rVV10's, whose gap is 4.99 eV with the supercell's settings. These values leave out spin–orbit coupling, which narrows the ground state's gap by 0.05 eV. Unless it is said below, a deep level stays put while those edges move, so its depth changes by that edge's shift.", "At a charge of −1, it has 3 O at 2.52 Å and 6 F at 2.85 Å, where Sn had 3 O at 2.27 Å and 6 F at 2.92 Å. At a charge of 0, with one unpaired electron and 66% of the atoms' spin on one In, it has 3 O at 2.24 Å, where Sn had 3 O at 2.27 Å. At a charge of +1, it has 3 O at 2.12 Å, where Sn had 3 O at 2.27 Å.", "At a charge of 0 the defect can capture an electron from the conduction-band bottom, which frees 3.21 eV. The atoms then move, by 3.8 amu^½ Å in mass-weighted distance, and give 1.26 eV to phonons, so the emission peaks at 1.95 eV. Of that relaxation, 0.42 eV is the correction for the cell's size, mostly for the ions' polarisation beyond it. The motion and its forces are only those within the cell. By the forces that set off that motion, the phonons' mean energy is 71 meV, and so the Huang–Rhys factor is 18. That makes the band 0.71 eV wide at half its height in the cold, and 0.75 eV at 300 K. The two states' parabolas cross 0.75 eV up, which is the classical barrier to capture without light. Any error in HSE06's gap passes into these energies. Stiff modes rule the phonons' mean energy, so the Huang–Rhys factor is a lower bound. The electron is taken from its band's edge, though by this method it first traps itself in this crystal, by 0.71 eV, which would lower the zero-phonon line by as much. In our tests in GaN, this method's emission peaks were 0.15 to 0.9 eV too low.", "F₂ and O₂ are taken as no richer than at 1000 K and 1 bar, and all else is at 0 K. With the Fermi level less than 0.55 eV above the valence-band top, or less than 2.53 eV below the conduction-band bottom, its energy is below zero, so it would form until it had pushed the Fermi level back.", "Only the nearest neighbours are listed, so longer bonds may be left out. HSE06 often makes so wide a gap too narrow, by a few tenths of an eV or, in the widest, by over 2 eV, so levels may lie further from one edge or both than is given, and one just inside the true gap may be missed. The edges' error also passes into the formation energies of charged states, and of those with a shallow or localised carrier."], "on_the_method": {"known_error": "Twenty donors' levels were 0.15 eV from measured ones on average, but the seven deeper than 0.1 eV were 0.4 off and the worst 1.4; formation energies were 0.5 eV off for Schottky and Frenkel pairs, nearly all in halides, and a like calculation of neutral oxygen vacancies was 0.8 eV off."}}, "run_times": {"this_property": ["Our DFT code, r²SCAN single point (8 atoms, 5×5×5 k-mesh): 3 s on 4 vCPUs (Intel Xeon 6975P-C).", "Our DFT code, r²SCAN single point (8 atoms, 648 k-points): 11 s on 4 vCPUs (Intel Xeon).", "Our DFT code, r²SCAN single point with band energies, 3 runs (8 atoms): from 6 s (5×5×5 k-mesh, bands at 24 k-points) to 11 s (5×5×5 k-mesh, bands at 108 k-points) on 4 vCPUs (Intel Xeon), summing to 24 s.", "Our DFT code, HSE06 single point with band energies (8 atoms, 81 k-points, bands at 3 k-points): 16 s on 16 vCPUs (Intel Xeon).", "Our DFT code, r²SCAN DFPT Γ-point phonons, permittivity and Born charges with their ground state (8 atoms, 5×5×5 k-mesh, further k-points of its own for the field's response): 33 s on 4 vCPUs (Intel Xeon).", "pydefect, finite-size charge corrections, 10 runs: 2 to 3 s each on 4 vCPUs, summing to 25 s.", "Its runs, timed or not, include those on the perfect crystal, and any on an element, but not those behind its hull of competing phases."]}}